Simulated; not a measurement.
{"title": "HCl breaking the Ge–Ge back bond of (*Ge)₂GeCl₂, on Si₀.₅Ge₀.₅(100)-(2×1), with one Cl on each dimer atom (after 1 Cl₂), at site 3", "sort": "cleavage of a back bond", "process": "chemical etching, by neutral molecules or atoms in a vacuum, with no ions, light or solvent", "equation": "(*Ge)₂GeCl₂ + HCl(g) → (*Ge)GeCl₃ + *GeH", "notation": "A star marks an atom that is bound to the rest of the solid, a dot a dangling bond, and (g) one molecule or atom in the gas.", "surface": "Si₀.₅Ge₀.₅(100)-(2×1), with one Cl on each dimer atom. The surface had already been through (*Ge)₂(*SiCl)GeCl + Cl₂(g) → (*Ge)₂GeCl₂ + *SiCl₂. Each earlier step gave the lowest such product that a search found, whatever its barrier.", "molecules": ["HCl, hydrogen chloride"], "series": [{"series": "A molecule breaks one of a surface atom's bonds (the proton's relay: none; the surface: Si₀.₅Ge₀.₅(100)-(2×1), with one Cl on each dimer atom; the site: 3; the bond: to *Ge (a back bond); the atom's end groups: Cl₂; the atom's bonds to the solid: 2; the earlier steps: 1 × Cl₂)", "what_changes": "the etchant", "here": "HCl"}, {"series": "A molecule breaks one of a surface atom's bonds (the etchant: HCl; the proton's relay: none; the atom's end groups: Cl₂; the atom's bonds to the solid: 2; the earlier steps: 1 × Cl₂; the kind of bond: one to the solid)", "what_changes": "the surface and its site, and where an atom has unlike bonds the one that breaks", "here": "Si₀.₅Ge₀.₅(100)-(2×1), with one Cl on each dimer atom; site 3; (*Ge)₂GeCl₂; bond to *Ge (a back bond)"}, {"series": "A molecule breaks one of a surface atom's bonds (the etchant: HCl; the proton's relay: none; the surface: Si₀.₅Ge₀.₅(100)-(2×1), with one Cl on each dimer atom; the site: 3; the atom's end groups at first: Cl; the kind of bond: one to the solid; the earlier steps' gas: Cl₂)", "what_changes": "the number of earlier steps on that atom, and where an atom has unlike bonds the one that breaks", "here": "1, (*Ge)₂GeCl₂, bond to *Ge (a back bond)"}, {"series": "A molecule breaks one of a surface atom's bonds (the etchant: HX; the proton's relay: none; the surface: Si₀.₅Ge₀.₅(100)-(2×1), with one X on each dimer atom; the site: atom 52, (*Ge)₂GeX₂; the bond: to *Ge (a back bond); the atom's end groups: X₂; the atom's bonds to the solid: 2; the earlier steps: 1 × X₂)", "what_changes": "the halogen X", "here": "Cl"}], "method": {"slab": "The slab was cut from the bulk crystal, with 7 atomic layers and an H-capped back. The lowest 2 layers and their H are held. For this record DFT relaxed all but the 32 held atoms of the slab's 82 (Ge₂₈Si₂₈H₁₆Cl₁₀), in a periodic cell of 11.07 by 11.07 Å at 90° (1.22 nm²) that is 27.5 Å high.", "dft": "Plane-wave PAW DFT, with a cutoff of 510 eV (around which the plane waves fade out), a 2×2 mesh of k-points shifted from Γ by 0.5 and 0.5 of a step, Gaussian smearing of 0.01 eV and a dipole correction. Each gas is one molecule in a box, at the same cutoff. Structures were converged on r²SCAN+rVV10's own forces, to 0.03 eV/Å unless a doubt says otherwise, by our optimiser, in which a learned potential only chooses the next point. Each energy is then a single point with a search for lower electronic states, magnetic ones included. The values in HSE06-D3(BJ), rev-vdW-DF2 and RPBE are such single points on r²SCAN+rVV10's structures, and not those methods' own minima or saddles. RPBE has no dispersion term, so can put a state that dispersion binds, as it does a large adsorbed molecule, far too high.", "search": "Paths were searched with the potential PET-MAD (PET-MAD-S 1.6, learned from r²SCAN without spin), with D3(BJ) added. From 2 choices of reacting atoms it relaxed 130 poses with the bonds half made, tried to climb from 17 of them to saddles, and drove the bonds from 26 other starts, and found 1 path. 3 of the lowest paths were then tried in DFT. The record gives one that runs downhill from the gas if there is one, and otherwise the lowest, preferring those without side reactions. Each saddle has a negative curvature in DFT, and was followed down on both sides. A lower path, or another reaction altogether, may exist. Any barrier between the gas and the path's start wasn't searched for in DFT. Beside those counts, a second search from 28 new starts, with another learned potential, offered DFT two further paths. The path that is given came from it. The lowest product was also sought by a second search, from new starts. DFT also relaxed another form of the surface before the step, which another step's search on this surface had reached.", "clusters": "A value “on a cluster” is the slab's in HSE06-D3(BJ), plus the named method's less HSE06-D3(BJ)'s on H13Cl3Ge3Si3, which is cut from each structure around the reacting atoms, with H on its 12 cut bonds. A gas is its own cluster. Those runs are the DFT code's, all-electron and scalar-relativistic, with the functionals in x2c-TZVPPall with added diffuse functions, and with no counterpoise correction. CCSD(T) is on restricted Hartree–Fock orbitals, with a frozen core and frozen natural orbitals, in x2c-TZVPPall, and MP2 adds the step to x2c-QZVPPall with diffuse functions, without extrapolating. Whatever the cluster leaves out, such as most of a molecule's binding by dispersion, stays the hybrid's. As a test of the cut, the change from r²SCAN+rVV10 to HSE06-D3(BJ) in the barrier differs by 0.01 eV between cluster and slab, or 1% of that value. The lower form of the surface has a cluster of its own, around its reacting atoms and any other changed bonds, which is cut from the surface before the step too. No test of that cut is given.", "zero_point_terms": "They are harmonic, from the vibrations of 10 atoms at and around the reacting bonds, with all the others held.", "warnings": "The optimiser's points go through the program's interface for dynamics, which can warn of a trajectory's energy whenever the search jumps to an unrelated structure. A real change of electronic state at a given structure shows against its single point, and is then listed as a doubt."}, "known_errors": ["Where 17 saddles from the same search were set against experiments, mostly for small molecules on silicon and metals, r²SCAN+rVV10's energy from the gas was off by 0.38 eV on average (70% of their mean size), and too low in 16. Against seven measured activation energies of eliminations from silanes, halodisilanes and germanes in the gas, r²SCAN+rVV10 with zero-point terms was off by 0.18 eV on average (8%), and missed our mark on the changes between like reactions (0.28 eV off, or about 100% of their mean size). On those molecules ωB97M-V (7%) and CCSD(T) (5%) met our marks. The highest step of one atom's removal didn't predict the measured activation energies of eight whole etches of Si and SiO₂, and missed our mark. Three of those, all by halogens or their atoms, had a stage for which no path to a stable product was found, and the other five were off by 0.8 eV on average (about 80%).", "In a random 44 steps with a whole barrier, a harder search from another seed moved that by a mean 0.04 eV (3%), and lowered no highest saddle by over 0.05 eV, but in two it found only a barrier 0.3 or 0.5 eV (5 or 48%) higher. Of eight with a partial or stray path, it lowered one by 1.05 eV (75% of those barriers' mean). Of 11 with no barrier, it gave a saddle in one. ", "Energies are electronic ones, extrapolated to no smearing, with no zero-point, thermal or entropy terms and no spin–orbit coupling. They hold for this slab and coverage, and the slab's size wasn't varied for this case.", "A surface that earlier steps prepared may not be in its lowest form. "], "doubts": ["The alloy is one random arrangement, with each layer half Ge and every dimer Si–Ge, whereas Ge gathers at a real face.", "Some of these results are doubtful; see the notes after them."], "reacting_bonds": {"mechanism_searched": "The reacting Ge atom gains Cl, and the Ge atom from which it parts gains H.", "site_and_mechanism": "directly", "bonds_to_form": ["Ge52–Cl83", "Ge45–H84"], "bonds_to_break": ["Cl83–H84", "Ge52–Ge45"]}, "outcome": "One saddle was found on the path.", "values": [{"quantity": "barrier", "definition": "The energy of the saddle less that of the adsorbed complex. The path itself starts 0.12 eV above the latter, and no barrier between those two was calculated.", "eV": {"r²SCAN+rVV10": 1.23, "CCSD(T) on a cluster": 1.56, "HSE06-D3(BJ)": 1.32, "rev-vdW-DF2": 1.06, "RPBE": 1.35, "ωB97M-V on a cluster": 1.41}, "agreement": "The slab's 3 methods with dispersion span 0.26 eV, or 21% of r²SCAN+rVV10's value.", "zero_point_term_to_add_eV": {"r²SCAN+rVV10": -0.02}}, {"quantity": "saddle's energy from the gas", "definition": "The energy of the saddle less that of the reactants apart. It's negative where the saddle lies below the gas's level.", "eV": {"r²SCAN+rVV10": 0.95, "CCSD(T) on a cluster": 1.32, "HSE06-D3(BJ)": 1.03, "rev-vdW-DF2": 0.76, "RPBE": 1.21, "ωB97M-V on a cluster": 1.15}, "agreement": "The slab's 3 methods with dispersion agree on the sign, and span 0.27 eV, or 28% of r²SCAN+rVV10's value. RPBE, without dispersion, has the same sign as r²SCAN+rVV10.", "zero_point_term_to_add_eV": {"r²SCAN+rVV10": 0.01}}, {"quantity": "reverse barrier", "definition": "The energy of the saddle less that of the path's end.", "eV": {"r²SCAN+rVV10": 1.68, "CCSD(T) on a cluster": 1.99, "HSE06-D3(BJ)": 1.69, "rev-vdW-DF2": 1.31, "RPBE": 1.24, "ωB97M-V on a cluster": 1.91}, "agreement": "The slab's 3 methods with dispersion span 0.38 eV, or 23% of r²SCAN+rVV10's value.", "zero_point_term_to_add_eV": {"r²SCAN+rVV10": -0.06}}, {"quantity": "adsorption energy", "definition": "The energy of the adsorbed complex less that of the reactants apart. It's negative where the gas binds, before it reacts. Only places near the reacting sites were searched.", "eV": {"r²SCAN+rVV10": -0.28, "CCSD(T) on a cluster": -0.24, "HSE06-D3(BJ)": -0.29, "rev-vdW-DF2": -0.3, "RPBE": -0.14, "ωB97M-V on a cluster": -0.26}, "agreement": "The slab's 3 methods with dispersion agree on the sign, and span 0.02 eV, or 7% of r²SCAN+rVV10's value. RPBE, without dispersion, has the same sign as r²SCAN+rVV10.", "zero_point_term_to_add_eV": {"r²SCAN+rVV10": 0.03}}, {"quantity": "reaction energy"}, {"quantity": "reaction energy, from a lower form of the surface"}], "rate_constants": {"about": "log₁₀ of rates in s⁻¹ over one saddle at one site, by harmonic transition-state theory. Each takes its method's energies, and r²SCAN+rVV10's quantum vibrations of the atoms that the zero-point terms cover, with those under 50 cm⁻¹ raised to that. The spread is that of the methods with dispersion. It isn't the whole error, since tunnelling, other paths, anharmonic motion and the other atoms' entropy are left out. None is given where a barrier is too low for the theory, or from a molecule that the method binds by under 3kT. They haven't been checked against measurements, and aren't rates of growth or etching.", "tables": [{"of": "From the gas over the saddle. It's for a free site and an ideal gas at 1 Torr, and holds while adsorbed molecules mostly desorb again. None is given where they would mostly fill the site.", "rates": [{"celsius": 25, "log10_per_second": {"r²SCAN+rVV10": -13.1, "CCSD(T) on a cluster": -19.4, "HSE06-D3(BJ)": -14.5, "rev-vdW-DF2": -9.9, "RPBE": -17.6, "ωB97M-V on a cluster": -16.4}, "spread_in_decades": 9.5}, {"celsius": 250, "log10_per_second": {"r²SCAN+rVV10": -6.0, "CCSD(T) on a cluster": -9.6, "HSE06-D3(BJ)": -6.8, "rev-vdW-DF2": -4.2, "RPBE": -8.5, "ωB97M-V on a cluster": -7.9}, "spread_in_decades": 5.4}, {"celsius": 600, "log10_per_second": {"r²SCAN+rVV10": -2.1, "CCSD(T) on a cluster": -4.2, "HSE06-D3(BJ)": -2.5, "rev-vdW-DF2": -1.0, "RPBE": -3.6, "ωB97M-V on a cluster": -3.2}, "spread_in_decades": 3.2}]}, {"of": "From the adsorbed complex over the saddle. The molecule can desorb instead, so this doesn't rank gases by how readily they react.", "rates": [{"celsius": 25, "log10_per_second": {"r²SCAN+rVV10": -8.3, "CCSD(T) on a cluster": -13.9, "HSE06-D3(BJ)": -9.8, "rev-vdW-DF2": -5.4, "RPBE": -10.4, "ωB97M-V on a cluster": -11.3}, "spread_in_decades": 8.5}, {"celsius": 250, "log10_per_second": {"r²SCAN+rVV10": 0.5, "CCSD(T) on a cluster": -2.7, "HSE06-D3(BJ)": -0.3, "rev-vdW-DF2": 2.2, "RPBE": null, "ωB97M-V on a cluster": -1.2}, "spread_in_decades": 4.9}, {"celsius": 600, "log10_per_second": {"r²SCAN+rVV10": 5.2, "CCSD(T) on a cluster": null, "HSE06-D3(BJ)": 4.7, "rev-vdW-DF2": 6.2, "RPBE": null, "ωB97M-V on a cluster": 4.2}}]}, {"of": "Backwards from the path's end over the saddle.", "rates": [{"celsius": 25, "log10_per_second": {"r²SCAN+rVV10": -14.2, "CCSD(T) on a cluster": -19.5, "HSE06-D3(BJ)": -14.4, "rev-vdW-DF2": -8.0, "RPBE": -6.7, "ωB97M-V on a cluster": -18.0}, "spread_in_decades": 11.5}, {"celsius": 250, "log10_per_second": {"r²SCAN+rVV10": -2.0, "CCSD(T) on a cluster": -5.0, "HSE06-D3(BJ)": -2.1, "rev-vdW-DF2": 1.5, "RPBE": 2.3, "ωB97M-V on a cluster": -4.2}, "spread_in_decades": 6.5}, {"celsius": 600, "log10_per_second": {"r²SCAN+rVV10": 4.5, "CCSD(T) on a cluster": 2.7, "HSE06-D3(BJ)": 4.5, "rev-vdW-DF2": 6.6, "RPBE": 7.1, "ωB97M-V on a cluster": 3.2}, "spread_in_decades": 3.9}]}]}, "notes": ["A separate search over sites and conformers found no product of this equation alone that lies more than 0.05 eV below this path's."], "states": {"about": "All of these are r²SCAN+rVV10's, unless a key names another method. An atom's number is its place in the cell, and a bonded neighbour is any atom within about 1.3 times the sum of the covalent radii, which at a saddle can be a mere contact. Energies count from the surface before the step, with any arriving gas far away. An imaginary wavenumber is from DFT's curvature along a direction that the optimiser's model gave, so its size is a lower limit. Stiff vibrations are the harmonic ones above 1300 cm⁻¹, of the atoms around the reacting bonds alone. Bader's charges are left out where their basins were doubtful, and on a slab with covalent bonds between like atoms, where their signs can mislead. Löwdin's are on another scale, and are too positive by the electrons that their orbitals miss, as their mean shows. A slab's gap and edges are those of the whole thin slab at its k-points, surface states and underside included, so they aren't the material's own. Those points omit Γ, so they can overstate even the slab's gap, and serve only to compare states. Where a molecule has no bound empty level, its LUMO is a state of its box. The dipole is the whole cell's, and is positive where its positive end is on top.", "in_order": [{"state": "the surface before the step", "is": "a minimum", "lengths_Å": {"Ge52–Ge45": 2.53}, "bonded_neighbours_Å": {"Ge45": "Si37 2.40, Si53 2.41, Si40 2.49, Ge52 2.53", "Ge52": "Cl76 2.14, Cl81 2.25, Ge44 2.43, Ge45 2.53"}, "loewdin_charges_e": {"Ge45": -0.08, "Ge52": 0.54, "mean of all atoms": 0.04}, "gap_eV": {"r²SCAN+rVV10": 1.49, "HSE06-D3(BJ)": 1.92}, "band_edges_from_the_vacuum_eV": {"r²SCAN+rVV10": {"highest_filled": -6.3, "lowest_empty": -4.8}, "HSE06-D3(BJ)": {"highest_filled": -6.58, "lowest_empty": -4.67}}, "dipole_e_Å": -0.9}, {"state": "the arriving gas", "is": "a molecule of HCl", "lengths_Å": {"Cl83–H84": 1.28}, "stiff_vibrations_per_cm": [2972], "bonded_neighbours_Å": {"Cl83": "H84 1.28", "H84": "Cl83 1.28"}, "loewdin_charges_e": {"Cl83": -0.19, "H84": 0.28, "mean of all atoms": 0.05}, "homo_lumo_gap_eV": {"r²SCAN+rVV10": 7.77, "HSE06-D3(BJ)": 8.29}}, {"state": "the adsorbed complex", "is": "a minimum off the path, the lowest that was found with the gas whole, which may lie at another site", "energy_eV": -0.28, "lengths_Å": {"Cl83–H84": 1.29, "H84–Cl78": 2.48, "H84–Cl73": 2.98}, "stiff_vibrations_per_cm": [2863], "bonded_neighbours_Å": {"Cl73": "Si49 2.04", "Cl78": "Ge54 2.19", "Cl83": "H84 1.29", "H84": "Cl83 1.29"}, "loewdin_charges_e": {"Cl73": -0.17, "Cl78": -0.22, "Cl83": -0.2, "H84": 0.25, "mean of all atoms": 0.04}, "gap_eV": {"r²SCAN+rVV10": 1.4, "HSE06-D3(BJ)": 1.82}, "dipole_e_Å": -1.07}, {"state": "the path's start", "is": "a minimum", "energy_eV": -0.16, "lengths_Å": {"Ge52–Cl83": 4.79, "Ge45–H84": 4.97, "Cl83–H84": 1.28, "Ge52–Ge45": 2.52}}, {"state": "the saddle", "is": "a saddle", "energy_eV": 0.95, "lengths_Å": {"Ge52–Cl83": 2.55, "Ge45–H84": 2.7, "Cl83–H84": 1.31, "Ge52–Ge45": 3.84}, "angles_deg": {"H84–Cl83–Ge52": 96, "Ge45–Ge52–Cl83": 70, "Cl83–H84–Ge45": 143, "Ge52–Ge45–H84": 51}, "imaginary_wavenumber_per_cm": 218, "stiff_vibrations_per_cm": [2540], "bonded_neighbours_Å": {"Ge45": "Si53 2.41, Si40 2.43, Si37 2.44", "Ge52": "Cl76 2.16, Cl81 2.17, Cl83 2.55, Ge44 2.60", "Cl83": "H84 1.31, Ge52 2.55", "H84": "Cl83 1.31"}, "loewdin_charges_e": {"Ge45": -0.34, "Ge52": 0.61, "Cl83": 0.04, "H84": 0.25, "mean of all atoms": 0.04}, "gap_eV": {"r²SCAN+rVV10": 0.73, "HSE06-D3(BJ)": 1.05}, "dipole_e_Å": -0.69}, {"state": "the path's end", "is": "a minimum", "energy_eV": -0.73, "lengths_Å": {"Ge52–Cl83": 2.15, "Ge45–H84": 1.53, "Cl83–H84": 2.78, "Ge52–Ge45": 4.13}, "stiff_vibrations_per_cm": [2106], "bonded_neighbours_Å": {"Ge45": "H84 1.53, Si53 2.38, Si40 2.39, Si37 2.40", "Ge52": "Cl83 2.15, Cl81 2.15, Cl76 2.16, Ge44 2.51", "Cl83": "Ge52 2.15", "H84": "Ge45 1.53"}, "loewdin_charges_e": {"Ge45": 0.01, "Ge52": 0.72, "Cl83": -0.2, "H84": -0.04, "mean of all atoms": 0.04}, "gap_eV": {"r²SCAN+rVV10": 1.66, "HSE06-D3(BJ)": 2.08}, "dipole_e_Å": -0.94}]}, "structures": {"about": "Positions in Å of the reacting groups and the atoms that hold them, with the vacuum along +z. The minima and saddles are r²SCAN+rVV10's. The slab is periodic in its plane, so two bonded atoms may be printed a cell apart.", "the path's start": "Si37 8.22 5.57 12.39; Si40 11.05 2.81 12.63; Ge44 6.87 1.15 13.88; Ge45 9.52 4.28 13.93; Ge52 8.09 2.71 15.29; Si53 10.46 6.10 15.19; Cl76 9.66 2.37 16.73; Cl81 6.38 2.70 16.73; Cl83 8.57 4.16 19.83; H84 8.83 3.45 18.78", "the saddle": "Si37 8.33 5.44 12.46; Si40 11.07 2.85 12.53; Ge44 6.73 1.28 14.03; Ge45 9.47 3.93 14.00; Ge52 7.48 1.76 16.47; Si53 10.52 5.87 14.96; Cl76 8.21 -0.23 16.91; Cl81 6.21 2.16 18.18; Cl83 9.43 2.86 17.68; H84 9.88 3.51 16.64", "the path's end": "Si37 8.28 5.55 12.33; Si40 11.14 2.77 12.47; Ge44 6.77 1.29 14.15; Ge45 9.67 4.18 13.72; Ge52 7.76 1.70 16.41; Si53 10.54 5.92 15.09; Cl76 8.21 -0.38 16.76; Cl81 6.48 2.17 18.08; Cl83 9.62 2.69 16.87; H84 8.66 3.20 14.31"}, "notes_on_the_results": {"doubts": ["The layer is crowded, with a Cl of the reacting atom 2.98 Å from another atom's, and the energies include that strain or its relief."]}, "run_times": ["search for the lowest product with the learned potential PET-MAD and D3(BJ), 2 runs (82 to 84 atoms): 207 to 219 s each on 16 vCPUs (AMD EPYC).", "r²SCAN+rVV10 relaxation, with the learned potential PET-MAD choosing the steps, 10 runs (80 to 84 atoms): 36 to 270 s each on 16 vCPUs (AMD EPYC, AMD EPYC 9755, Intel Xeon, Intel Xeon Platinum 8375C).", "r²SCAN+rVV10 single point, with a search for lower electronic states, 13 runs (80 to 84 atoms): 76 to 271 s each on 16 vCPUs (AMD EPYC, Intel Xeon).", "r²SCAN+rVV10 relaxation of a molecule in the DFT code, with the learned potential PET-MAD choosing the steps, 2 runs (2 atoms): 10 to 11 s each on 8 vCPUs (AMD EPYC).", "r²SCAN+rVV10 single point of a molecule in the DFT code, with a search for lower electronic states, 2 runs (2 atoms): 13 to 14 s each on 8 vCPUs (AMD EPYC).", "relaxations with the learned potential PET-MAD and D3(BJ) (82 atoms): 177 s on 8 vCPUs (AMD EPYC).", "search for the step's paths with the learned potential PET-MAD and D3(BJ) (84 atoms): 4,900 s on 16 vCPUs (AMD EPYC).", "starts for a second search with the learned potential PET-MAD and D3(BJ) (84 atoms): 247 s on 8 vCPUs (AMD EPYC).", "searches for saddles and their ends with a learned potential, and not DFT (84 atoms): 43 s on one shared H100.", "single points on a second search's paths with the learned potential PET-MAD and D3(BJ) (84 atoms): 42 s on 4 vCPUs (AMD EPYC).", "r²SCAN+rVV10 search for saddles and their ends in the DFT code, with the learned potential PET-MAD choosing the steps (84 atoms): 1,175 s on 16 vCPUs (Intel Xeon).", "first guesses at the step's saddles with the learned potential PET-MAD and D3(BJ) (84 atoms): 282 s on 16 vCPUs (AMD EPYC).", "relaxations with a learned potential, and not DFT (84 atoms): 46 s on one shared H100.", "checks of the proposed structures with the learned potential PET-MAD and D3(BJ) (84 atoms): 14 s on 8 vCPUs (Intel Xeon).", "rev-vdW-DF2 single point of a molecule in the DFT code, with a search for lower electronic states (2 atoms): 8 s on 8 vCPUs (AMD EPYC).", "RPBE single point of a molecule in the DFT code, with a search for lower electronic states (2 atoms): 5 s on 8 vCPUs (AMD EPYC).", "HSE06-D3(BJ) single point of a molecule in the DFT code, with a search for lower electronic states (2 atoms): 11 s on 8 vCPUs (AMD EPYC).", "rev-vdW-DF2 single point, with a search for lower electronic states, 2 runs (82 atoms): 56 to 111 s each on 16 vCPUs (AMD EPYC, Intel Xeon).", "RPBE single point, with a search for lower electronic states, 2 runs (82 atoms): 45 to 66 s each on 16 vCPUs (AMD EPYC).", "HSE06-D3(BJ) single point, with a search for lower electronic states (82 atoms): 328 s on 16 vCPUs (AMD EPYC).", "rev-vdW-DF2 single points on 3 structures in the DFT code, with a search for lower electronic states (84 atoms): 230 s on 16 vCPUs (AMD EPYC).", "RPBE single points on 3 structures in the DFT code, with a search for lower electronic states (84 atoms): 312 s on 16 vCPUs (Intel Xeon).", "HSE06-D3(BJ) single points on 3 structures in the DFT code, with a search for lower electronic states (84 atoms): 1,477 s on 16 vCPUs (AMD EPYC).", "r²SCAN+rVV10 force constants by finite differences in the DFT code, 4 runs (82 to 84 atoms): 547 to 2,028 s each on 16 vCPUs (AMD EPYC, AMD EPYC 9R45, Intel Xeon Platinum 8259CL).", "r²SCAN+rVV10 force constants by finite differences in the DFT code (2 atoms): 21 s on 8 vCPUs (AMD EPYC).", "HSE06-D3(BJ) single point, with a search for lower electronic states (82 atoms): 19 s on one H100.", "ωB97M-V single point, with a search for lower electronic states (82 atoms): 47 s on one H100.", "single points of a molecule or a capped cluster in HSE06-D3(BJ), ωB97M-V, r²SCAN+rVV10, in a triple-zeta basis, in the DFT code, 6 runs (2 to 22 atoms): 4 to 85 s each on 8 vCPUs (AMD EPYC, Intel Xeon).", "CCSD(T) of a molecule or a capped cluster in a triple-zeta basis, with MP2 in a quadruple-zeta one, in the DFT code, 5 runs (20 to 22 atoms): 101 to 208 s each on 32 vCPUs (AMD EPYC, AMD EPYC 9755, Intel Xeon).", "CCSD(T) of a molecule or a capped cluster in a triple-zeta basis, with MP2 in a quadruple-zeta one, in the DFT code (2 atoms): 4 s on 8 vCPUs (AMD EPYC)."]}